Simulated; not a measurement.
{"material": "amorphous Mg₁O₀.₆₁N₀.₂₆ on Si", "family": "amorphous insulators on silicon, germanium and other cubic channels", "design": {"channel": "Si", "host": "Mg", "guest": null, "share": 0.5, "nitrogen": 0.3}, "what": "one periodic stack of amorphous Mg₁O₀.₆₁N₀.₂₆ and Si(001), with two interfaces", "formula": "Mg83N26O60Si88", "method": "A stack is periodic, with two abrupt interfaces on Si(001), and has no native oxide, interlayer, hydrogen or fixed charge. The insulator has just enough extra anions to take the electrons of the faces' cut bonds. The insulator was melted and quenched between the faces by the learned potential PET-MAD, with every mass set to 25 u, under restraints that keep the channel whole, its back bonds free of anions, the anions apart and the film unpolarised. Then r²SCAN relaxed it for up to about eight steps at one k-point, with the channel's inner planes held, and lined up the two sides by the potentials at their atoms. The insulator's edges are medians over 6 cells of the glass alone, which PET-MAD quenched and r²SCAN relaxed. They are from PBE0 with 1/ε∞ of exact exchange, in one snapshot of PET-MAD's zero-point and 300 K vibrations. The channel's edges are HSE06's at r²SCAN's lattice, with the valence edge raised as spin–orbit coupling raises r²SCAN's. The code is our DFT code, but for the channel's lattice and spin–orbit shift and the glass's ε∞, which are VASP's.", "check_against_measurements": {"summary": "This method failed its check, against internal photoemission from one group on 12 channels and photoemission from seven groups on silicon. Between channels, a change in the insulator's conduction edge over the channel's valence edge was 0.68 eV off (root mean square), where 0.5 was allowed and predicting no change gives 0.70. A change of insulator was 0.69 eV off for electrons, against 0.64, and 0.87 for holes, against 0.92. Without silica, both were about twice as far off as predicting no change. Against internal photoemission, the conduction edges of insulators other than silica lay 0.5 eV too low on silicon, on average, and 0.5 eV too high on germanium. Barriers for holes were 0.7 eV too high on average, and Al₂O₃'s and HfO₂'s on silicon 0.9 to 2.3 eV too high. Nine of the alloy channels weren't compared, SiGe among them. The channel's gap, which the barrier for electrons subtracts, is unchecked, as are the density, the permittivity and the bonds.", "properties": {}}, "caveats": ["The potential feels no long-range field, and it sets where the ions near the interface end up, and so the interface's dipole. Melting eight pairs again in r²SCAN moved their mean barriers by up to 0.7 eV, and the standard errors leave that out.", "A stack has a gap if r²SCAN gives it over 0.3 eV at its one k-point. The others are averaged in, and the mean is unsound if they are the majority.", "By our own rule, a cell is partly crystallised if its cations' strongest Bragg peak is over half a perfect crystal's. Glassy ones have 0.15 to 0.4 of it, and some lie between.", "The hybrid's gaps of these glasses can miss those of real films by about 2 eV either way. Silica's is 9.9 eV against a measured 8.9 (Afanas'ev and Stesmans, 2000)."], "against_photoemission": "This very pair wasn't compared. In the check's MgO on Si, the insulator's conduction edge over the channel's valence edge is 0.80 eV below one group's measured value, and the barrier for holes is 0.31 eV above what follows from that group's gap of the insulator. Nitrogen moves the valence edge, and this design may miss by another amount.", "this_stack": {"electron_barrier_ev": 0.719, "hole_barrier_ev": 1.418, "r2scan_gap_at_one_k_point_ev": 0.339}, "mean_of_all_stacks": {"electron_barrier_ev": null, "hole_barrier_ev": null, "percent_with_a_gap": 40.0}, "partly_crystallised": false, "strongest_bragg_peak_of_the_cations": 0.152, "mean_atom_of_the_channel_faces": {"bonds_to_insulator_anions": 1.938, "bonds_to_insulator_cations": 0.5, "bonds_along_the_face": 0.0, "share_with_under_four_bonds": 0.0}, "largest_force_left_ev_angstrom": 0.031, "quench_ps": 14.1, "structure_from_learned_potential": {"lattice_angstrom": [[10.88, 0.0, 0.0], [0.0, 10.88, 0.0], [0.0, 0.0, 32.555]], "sites_fractional": [["Si", 0.9749, 0.9886, 0.4168], ["Si", 0.27, 0.2596, 0.4123], ["Si", 0.9687, 0.4217, 0.4276], ["Si", 0.2405, 0.7322, 0.4227], ["Si", 0.5375, 0.0412, 0.4207], ["Si", 0.7393, 0.2435, 0.411], ["Si", 0.4825, 0.4659, 0.4173], ["Si", 0.7783, 0.7701, 0.4226], ["Si", 0.1196, 0.3674, 0.375], ["Si", 0.3867, 0.1231, 0.3733], ["Si", 0.1269, 0.8729, 0.3799], ["Si", 0.3755, 0.622, 0.3783], ["Si", 0.6202, 0.3734, 0.371], ["Si", 0.8685, 0.1189, 0.3717], ["Si", 0.6281, 0.8745, 0.3812], ["Si", 0.884, 0.6098, 0.3851], ["Si", 0.9978, 0.2451, 0.3329], ["Si", 0.2495, 0.9972, 0.3358], ["Si", 0.9995, 0.7443, 0.3381], ["Si", 0.2469, 0.5004, 0.3353], ["Si", 0.4993, 0.2497, 0.3307], ["Si", 0.7435, 0.9924, 0.3333], ["Si", 0.5007, 0.7502, 0.3371], ["Si", 0.7534, 0.5054, 0.3361], ["Si", 0.125, 0.125, 0.2924], ["Si", 0.375, 0.375, 0.2924], ["Si", 0.125, 0.625, 0.2924], ["Si", 0.375, 0.875, 0.2924], ["Si", 0.625, 0.125, 0.2924], ["Si", 0.875, 0.375, 0.2924], ["Si", 0.625, 0.625, 0.2924], ["Si", 0.875, 0.875, 0.2924], ["Si", 0.0, 0.0, 0.2506], ["Si", 0.25, 0.25, 0.2506], ["Si", 0.0, 0.5, 0.2506], ["Si", 0.25, 0.75, 0.2506], ["Si", 0.5, 0.0, 0.2506], ["Si", 0.75, 0.25, 0.2506], ["Si", 0.5, 0.5, 0.2506], ["Si", 0.75, 0.75, 0.2506], ["Si", 0.125, 0.375, 0.2089], ["Si", 0.375, 0.125, 0.2089], ["Si", 0.125, 0.875, 0.2089], ["Si", 0.375, 0.625, 0.2089], ["Si", 0.625, 0.375, 0.2089], ["Si", 0.875, 0.125, 0.2089], ["Si", 0.625, 0.875, 0.2089], ["Si", 0.875, 0.625, 0.2089], ["Si", 0.0, 0.25, 0.1671], ["Si", 0.25, 0.0, 0.1671], ["Si", 0.0, 0.75, 0.1671], ["Si", 0.25, 0.5, 0.1671], ["Si", 0.5, 0.25, 0.1671], ["Si", 0.75, 0.0, 0.1671], ["Si", 0.5, 0.75, 0.1671], ["Si", 0.75, 0.5, 0.1671], ["Si", 0.125, 0.125, 0.1253], ["Si", 0.375, 0.375, 0.1253], ["Si", 0.125, 0.625, 0.1253], ["Si", 0.375, 0.875, 0.1253], ["Si", 0.625, 0.125, 0.1253], ["Si", 0.875, 0.375, 0.1253], ["Si", 0.625, 0.625, 0.1253], ["Si", 0.875, 0.875, 0.1253], ["Si", 0.9973, 0.0027, 0.0835], ["Si", 0.2475, 0.2547, 0.0817], ["Si", 0.9979, 0.5045, 0.0842], ["Si", 0.2537, 0.7468, 0.0833], ["Si", 0.4956, 0.0044, 0.082], ["Si", 0.758, 0.2463, 0.0835], ["Si", 0.5027, 0.502, 0.0817], ["Si", 0.7479, 0.7513, 0.0798], ["Si", 0.1277, 0.3939, 0.0413], ["Si", 0.3673, 0.1297, 0.0377], ["Si", 0.1248, 0.8766, 0.0446], ["Si", 0.3848, 0.6323, 0.0382], ["Si", 0.6395, 0.3773, 0.0428], ["Si", 0.8816, 0.1261, 0.0383], ["Si", 0.6269, 0.8894, 0.0387], ["Si", 0.8773, 0.6179, 0.0378], ["Si", 0.0071, 0.2705, 0.9986], ["Si", 0.2496, 0.9795, 0.9961], ["Si", 0.0197, 0.7372, 0.0011], ["Si", 0.2362, 0.5345, 0.9953], ["Si", 0.5296, 0.2386, 0.0037], ["Si", 0.7293, 0.0309, 0.9929], ["Si", 0.4764, 0.7953, 0.9975], ["Si", 0.7877, 0.4601, 0.9951], ["O", 0.1285, 0.367, 0.8683], ["Mg", 0.667, 0.5509, 0.7281], ["Mg", 0.8203, 0.0363, 0.5706], ["Mg", 0.9884, 0.539, 0.5192], ["Mg", 0.8669, 0.7184, 0.7308], ["Mg", 0.519, 0.5878, 0.5923], ["N", 0.9822, 0.26, 0.7193], ["O", 0.3423, 0.5731, 0.6024], ["O", 0.7387, 0.5129, 0.9511], ["Mg", 0.0194, 0.7776, 0.5816], ["O", 0.0134, 0.0598, 0.4588], ["Mg", 0.7312, 0.7422, 0.649], ["N", 0.0426, 0.405, 0.4752], ["N", 0.6244, 0.1412, 0.9784], ["Mg", 0.213, 0.7946, 0.9464], ["Mg", 0.5931, 0.3972, 0.8159], ["O", 0.7534, 0.1045, 0.7182], ["O", 0.7523, 0.7427, 0.8875], ["N", 0.5148, 0.2719, 0.528], ["Mg", 0.1354, 0.858, 0.8641], ["Mg", 0.6628, 0.9301, 0.7083], ["Mg", 0.3917, 0.2096, 0.7883], ["Mg", 0.4514, 0.1271, 0.6635], ["Mg", 0.1324, 0.2031, 0.8993], ["O", 0.1549, 0.9787, 0.9553], ["O", 0.9604, 0.8851, 0.7036], ["Mg", 0.2987, 0.2131, 0.5503], ["Mg", 0.6536, 0.6537, 0.9287], ["O", 0.2071, 0.9897, 0.732], ["Mg", 0.0429, 0.3194, 0.6649], ["O", 0.3011, 0.5214, 0.5112], ["Mg", 0.9254, 0.2575, 0.5864], ["O", 0.067, 0.6538, 0.8741], ["Mg", 0.1492, 0.5143, 0.9004], ["Mg", 0.1957, 0.0378, 0.7969], ["Mg", 0.0309, 0.2833, 0.7773], ["O", 0.3804, 0.0308, 0.8088], ["Mg", 0.1041, 0.0769, 0.6288], ["N", 0.543, 0.5416, 0.8893], ["O", 0.192, 0.3312, 0.5785], ["Mg", 0.4272, 0.5508, 0.7834], ["Mg", 0.8117, 0.5298, 0.5934], ["Mg", 0.2143, 0.4757, 0.4625], ["N", 0.8402, 0.3356, 0.4355], ["N", 0.9222, 0.0997, 0.6216], ["Mg", 0.2699, 0.6835, 0.731], ["N", 0.1404, 0.8936, 0.6202], ["Mg", 0.6084, 0.2064, 0.7368], ["Mg", 0.3313, 0.9451, 0.4954], ["Mg", 0.282, 0.9187, 0.674], ["O", 0.7926, 0.4344, 0.8472], ["O", 0.732, 0.7405, 0.4696], ["O", 0.6118, 0.1822, 0.6328], ["Mg", 0.679, 0.5876, 0.4958], ["N", 0.6693, 0.7318, 0.7098], ["O", 0.4079, 0.7835, 0.7529], ["O", 0.8819, 0.3456, 0.9778], ["Mg", 0.2704, 0.9786, 0.5759], ["O", 0.9245, 0.4023, 0.621], ["Mg", 0.2817, 0.2855, 0.9589], ["Mg", 0.5319, 0.1437, 0.5775], ["O", 0.9429, 0.9882, 0.7825], ["O", 0.1441, 0.6564, 0.9842], ["O", 0.2026, 0.2223, 0.7826], ["Mg", 0.4432, 0.4632, 0.9326], ["Mg", 0.9681, 0.0742, 0.8472], ["Mg", 0.7304, 0.9286, 0.8963], ["O", 0.8779, 0.8815, 0.4338], ["N", 0.9127, 0.7034, 0.6305], ["O", 0.6454, 0.4624, 0.603], ["O", 0.9066, 0.2188, 0.8143], ["Mg", 0.4283, 0.9848, 0.7433], ["Mg", 0.556, 0.9688, 0.8292], ["O", 0.2887, 0.797, 0.8921], ["O", 0.6419, 0.3723, 0.707], ["N", 0.5059, 0.7875, 0.8395], ["Mg", 0.3356, 0.063, 0.8705], ["N", 0.2882, 0.7303, 0.6712], ["O", 0.3664, 0.5308, 0.7265], ["N", 0.3644, 0.1198, 0.6032], ["O", 0.2845, 0.6021, 0.8186], ["Mg", 0.0679, 0.8674, 0.7539], ["Mg", 0.2274, 0.4057, 0.8162], ["O", 0.5429, 0.7599, 0.9534], ["N", 0.6393, 0.1534, 0.4404], ["O", 0.5333, 0.6287, 0.5317], ["N", 0.3707, 0.3644, 0.4369], ["Mg", 0.7638, 0.1142, 0.6552], ["Mg", 0.4742, 0.7602, 0.6911], ["Mg", 0.0925, 0.6455, 0.8106], ["Mg", 0.869, 0.8637, 0.8229], ["Mg", 0.3048, 0.5371, 0.6631], ["Mg", 0.4637, 0.2198, 0.4699], ["Mg", 0.5193, 0.1707, 0.9217], ["O", 0.3136, 0.7938, 0.4612], ["O", 0.8537, 0.5234, 0.7338], ["Mg", 0.6819, 0.3547, 0.553], ["N", 0.2083, 0.0793, 0.5188], ["Mg", 0.4289, 0.3695, 0.7158], ["O", 0.5569, 0.5086, 0.4585], ["Mg", 0.6933, 0.4291, 0.8979], ["Mg", 0.7614, 0.0669, 0.7821], ["O", 0.6149, 0.9509, 0.7684], ["O", 0.9838, 0.7865, 0.9549], ["Mg", 0.8258, 0.5417, 0.797], ["N", 0.2666, 0.4788, 0.9478], ["Mg", 0.8675, 0.3349, 0.4974], ["Mg", 0.3441, 0.8123, 0.8087], ["N", 0.8086, 0.4958, 0.5296], ["O", 0.4128, 0.3791, 0.8037], ["Mg", 0.6334, 0.6558, 0.8472], ["Mg", 0.5386, 0.8128, 0.5541], ["O", 0.9393, 0.1922, 0.8943], ["Mg", 0.7484, 0.2079, 0.8463], ["O", 0.7373, 0.9317, 0.6496], ["O", 0.1545, 0.0542, 0.8575], ["Mg", 0.3937, 0.6511, 0.8664], ["O", 0.9605, 0.9004, 0.8766], ["Mg", 0.293, 0.7476, 0.607], ["Mg", 0.5702, 0.926, 0.6269], ["N", 0.8024, 0.0019, 0.948], ["Mg", 0.9405, 0.0717, 0.7238], ["Mg", 0.4531, 0.8588, 0.9105], ["Mg", 0.9189, 0.9108, 0.645], ["Mg", 0.7758, 0.8606, 0.5125], ["Mg", 0.6682, 0.1253, 0.5065], ["Mg", 0.2277, 0.4987, 0.5647], ["O", 0.1042, 0.2373, 0.9621], ["O", 0.5775, 0.7491, 0.6127], ["N", 0.6523, 0.9684, 0.5466], ["O", 0.465, 0.315, 0.9649], ["O", 0.4539, 0.0315, 0.4627], ["Mg", 0.0287, 0.5476, 0.6251], ["O", 0.1508, 0.6257, 0.4387], ["O", 0.0625, 0.4644, 0.7893], ["O", 0.1236, 0.487, 0.672], ["Mg", 0.1268, 0.1953, 0.4742], ["N", 0.3576, 0.8786, 0.9775], ["Mg", 0.2197, 0.1729, 0.7216], ["O", 0.8973, 0.7111, 0.7943], ["Mg", 0.9792, 0.9652, 0.9384], ["O", 0.7489, 0.0082, 0.8412], ["O", 0.1792, 0.2, 0.6637], ["N", 0.3539, 0.8346, 0.5504], ["O", 0.3239, 0.1945, 0.9095], ["N", 0.4244, 0.1853, 0.7266], ["Mg", 0.8002, 0.1902, 0.9347], ["O", 0.087, 0.6886, 0.7343], ["O", 0.6407, 0.2228, 0.7967], ["Mg", 0.0478, 0.992, 0.5136], ["Mg", 0.9526, 0.3459, 0.856], ["Mg", 0.0896, 0.7553, 0.6731], ["O", 0.4108, 0.3781, 0.6565], ["O", 0.1646, 0.8403, 0.8053], ["Mg", 0.0438, 0.5086, 0.7293], ["Mg", 0.4646, 0.4537, 0.509], ["N", 0.4759, 0.9478, 0.6807], ["O", 0.0791, 0.6059, 0.5666], ["N", 0.6236, 0.5691, 0.7892], ["Mg", 0.5846, 0.7632, 0.7724], ["N", 0.81, 0.2084, 0.5391], ["Mg", 0.289, 0.2832, 0.6264], ["Mg", 0.3569, 0.6911, 0.5118], ["O", 0.6685, 0.2539, 0.8975], ["Mg", 0.9272, 0.7302, 0.8998], ["Mg", 0.8238, 0.35, 0.7178], ["O", 0.9289, 0.8921, 0.5417], ["Mg", 0.5881, 0.3579, 0.6468], ["O", 0.5108, 0.0154, 0.8891]]}, "structure_after_r2scan": {"lattice_angstrom": [[10.88, 0.0, 0.0], [0.0, 10.88, 0.0], [0.0, 0.0, 32.555]], "sites_fractional": [["Si", 0.9728, 0.9876, 0.4184], ["Si", 0.2667, 0.2581, 0.4158], ["Si", 0.9671, 0.4203, 0.4292], ["Si", 0.24, 0.7316, 0.4236], ["Si", 0.5345, 0.0405, 0.4213], ["Si", 0.7369, 0.2426, 0.4121], ["Si", 0.4823, 0.4642, 0.4185], ["Si", 0.7769, 0.7687, 0.4226], ["Si", 0.1196, 0.3676, 0.3759], ["Si", 0.3821, 0.1254, 0.3741], ["Si", 0.126, 0.8735, 0.3803], ["Si", 0.377, 0.6221, 0.3785], ["Si", 0.6185, 0.375, 0.3709], ["Si", 0.8698, 0.1187, 0.3722], ["Si", 0.6263, 0.8743, 0.3812], ["Si", 0.8832, 0.6096, 0.3849], ["Si", 0.998, 0.2461, 0.3336], ["Si", 0.2489, 0.9974, 0.336], ["Si", 0.9996, 0.7442, 0.3384], ["Si", 0.2471, 0.5, 0.3361], ["Si", 0.4985, 0.248, 0.3315], ["Si", 0.7438, 0.9929, 0.334], ["Si", 0.5007, 0.7496, 0.3369], ["Si", 0.7538, 0.5046, 0.3362], ["Si", 0.125, 0.125, 0.2924], ["Si", 0.375, 0.375, 0.2924], ["Si", 0.125, 0.625, 0.2924], ["Si", 0.375, 0.875, 0.2924], ["Si", 0.625, 0.125, 0.2924], ["Si", 0.875, 0.375, 0.2924], ["Si", 0.625, 0.625, 0.2924], ["Si", 0.875, 0.875, 0.2924], ["Si", 0.0, 0.0, 0.2506], ["Si", 0.25, 0.25, 0.2506], ["Si", 0.0, 0.5, 0.2506], ["Si", 0.25, 0.75, 0.2506], ["Si", 0.5, 0.0, 0.2506], ["Si", 0.75, 0.25, 0.2506], ["Si", 0.5, 0.5, 0.2506], ["Si", 0.75, 0.75, 0.2506], ["Si", 0.125, 0.375, 0.2089], ["Si", 0.375, 0.125, 0.2089], ["Si", 0.125, 0.875, 0.2089], ["Si", 0.375, 0.625, 0.2089], ["Si", 0.625, 0.375, 0.2089], ["Si", 0.875, 0.125, 0.2089], ["Si", 0.625, 0.875, 0.2089], ["Si", 0.875, 0.625, 0.2089], ["Si", 0.0, 0.25, 0.1671], ["Si", 0.25, 0.0, 0.1671], ["Si", 0.0, 0.75, 0.1671], ["Si", 0.25, 0.5, 0.1671], ["Si", 0.5, 0.25, 0.1671], ["Si", 0.75, 0.0, 0.1671], ["Si", 0.5, 0.75, 0.1671], ["Si", 0.75, 0.5, 0.1671], ["Si", 0.125, 0.125, 0.1253], ["Si", 0.375, 0.375, 0.1253], ["Si", 0.125, 0.625, 0.1253], ["Si", 0.375, 0.875, 0.1253], ["Si", 0.625, 0.125, 0.1253], ["Si", 0.875, 0.375, 0.1253], ["Si", 0.625, 0.625, 0.1253], ["Si", 0.875, 0.875, 0.1253], ["Si", 0.996, 0.0031, 0.0841], ["Si", 0.2477, 0.2533, 0.0826], ["Si", 0.9968, 0.505, 0.0849], ["Si", 0.2526, 0.7475, 0.0835], ["Si", 0.4946, 0.0038, 0.0826], ["Si", 0.7581, 0.246, 0.0837], ["Si", 0.5022, 0.5023, 0.0823], ["Si", 0.7453, 0.7513, 0.0808], ["Si", 0.1261, 0.3905, 0.0434], ["Si", 0.3649, 0.1271, 0.0386], ["Si", 0.1209, 0.8762, 0.0454], ["Si", 0.3822, 0.6299, 0.0386], ["Si", 0.6361, 0.376, 0.0438], ["Si", 0.8789, 0.1228, 0.0385], ["Si", 0.6221, 0.8855, 0.0396], ["Si", 0.8717, 0.6178, 0.0391], ["Si", 0.0043, 0.2695, 0.001], ["Si", 0.2445, 0.9785, 0.9968], ["Si", 0.015, 0.7356, 0.003], ["Si", 0.2313, 0.5301, 0.9977], ["Si", 0.5271, 0.2362, 0.0053], ["Si", 0.7246, 0.0251, 0.9947], ["Si", 0.4709, 0.7928, 0.9981], ["Si", 0.784, 0.459, 0.9971], ["O", 0.1229, 0.3571, 0.872], ["Mg", 0.6599, 0.5423, 0.7307], ["Mg", 0.8182, 0.0301, 0.5695], ["Mg", 0.9815, 0.5369, 0.521], ["Mg", 0.8634, 0.7067, 0.7338], ["Mg", 0.5127, 0.582, 0.5925], ["N", 0.9727, 0.2531, 0.7213], ["O", 0.3364, 0.5704, 0.6031], ["O", 0.7355, 0.51, 0.9529], ["Mg", 0.0146, 0.7726, 0.5834], ["O", 0.0128, 0.056, 0.4606], ["Mg", 0.723, 0.7331, 0.6512], ["N", 0.0377, 0.4062, 0.4769], ["N", 0.6223, 0.138, 0.981], ["Mg", 0.2014, 0.7908, 0.9492], ["Mg", 0.5856, 0.3875, 0.8178], ["O", 0.7432, 0.0937, 0.7198], ["O", 0.7443, 0.7414, 0.8882], ["N", 0.5089, 0.267, 0.5289], ["Mg", 0.1316, 0.853, 0.8656], ["Mg", 0.6519, 0.92, 0.7101], ["Mg", 0.3825, 0.2061, 0.7887], ["Mg", 0.4471, 0.1177, 0.665], ["Mg", 0.1296, 0.1906, 0.9024], ["O", 0.1492, 0.9814, 0.9566], ["O", 0.9588, 0.8853, 0.7042], ["Mg", 0.304, 0.2085, 0.5512], ["Mg", 0.6496, 0.6507, 0.93], ["O", 0.2067, 0.9819, 0.7353], ["Mg", 0.0358, 0.3115, 0.6667], ["O", 0.2965, 0.5202, 0.5118], ["Mg", 0.9124, 0.2506, 0.5888], ["O", 0.0525, 0.6396, 0.8762], ["Mg", 0.1394, 0.5066, 0.9033], ["Mg", 0.1951, 0.0299, 0.7988], ["Mg", 0.0227, 0.2756, 0.7794], ["O", 0.3781, 0.0327, 0.8111], ["Mg", 0.0929, 0.0669, 0.6296], ["N", 0.538, 0.5366, 0.8927], ["O", 0.195, 0.3255, 0.579], ["Mg", 0.4174, 0.5386, 0.7852], ["Mg", 0.8045, 0.5243, 0.5945], ["Mg", 0.2094, 0.4747, 0.4633], ["N", 0.838, 0.3346, 0.4359], ["N", 0.9117, 0.0894, 0.6225], ["Mg", 0.2571, 0.6709, 0.7321], ["N", 0.1391, 0.8872, 0.6208], ["Mg", 0.6007, 0.1998, 0.7377], ["Mg", 0.3335, 0.9414, 0.4975], ["Mg", 0.2736, 0.911, 0.6756], ["O", 0.7882, 0.4238, 0.8503], ["O", 0.7317, 0.7345, 0.4692], ["O", 0.6074, 0.1766, 0.6349], ["Mg", 0.6766, 0.5841, 0.4966], ["N", 0.6612, 0.7222, 0.7122], ["O", 0.3982, 0.7683, 0.7551], ["O", 0.8817, 0.3479, 0.981], ["Mg", 0.2697, 0.9749, 0.5775], ["O", 0.9168, 0.3957, 0.6228], ["Mg", 0.2783, 0.2847, 0.9598], ["Mg", 0.5328, 0.1366, 0.579], ["O", 0.931, 0.9785, 0.7843], ["O", 0.1371, 0.65, 0.9881], ["O", 0.1944, 0.2143, 0.7843], ["Mg", 0.4417, 0.4654, 0.9379], ["Mg", 0.9649, 0.0639, 0.8486], ["Mg", 0.7056, 0.9271, 0.8987], ["O", 0.8741, 0.8815, 0.435], ["N", 0.9074, 0.6987, 0.6331], ["O", 0.6389, 0.456, 0.6037], ["O", 0.9053, 0.2107, 0.8187], ["Mg", 0.4162, 0.9773, 0.7454], ["Mg", 0.5447, 0.9578, 0.8302], ["O", 0.2762, 0.7817, 0.8955], ["O", 0.6327, 0.3661, 0.7083], ["N", 0.4912, 0.7797, 0.8434], ["Mg", 0.3345, 0.0613, 0.8713], ["N", 0.2784, 0.7218, 0.673], ["O", 0.3537, 0.5178, 0.7291], ["N", 0.366, 0.1131, 0.6051], ["O", 0.2764, 0.5954, 0.8211], ["Mg", 0.0613, 0.8629, 0.7556], ["Mg", 0.2182, 0.3968, 0.8191], ["O", 0.5376, 0.7579, 0.9542], ["N", 0.6363, 0.1523, 0.4401], ["O", 0.5302, 0.6231, 0.5321], ["N", 0.3709, 0.366, 0.4384], ["Mg", 0.7547, 0.1028, 0.6564], ["Mg", 0.4625, 0.7504, 0.6945], ["Mg", 0.0785, 0.6363, 0.8135], ["Mg", 0.8575, 0.8542, 0.8262], ["Mg", 0.2958, 0.53, 0.6631], ["Mg", 0.4586, 0.2158, 0.4708], ["Mg", 0.5141, 0.1644, 0.9239], ["O", 0.3085, 0.7906, 0.4634], ["O", 0.8453, 0.5137, 0.7368], ["Mg", 0.6746, 0.3518, 0.5529], ["N", 0.2093, 0.0733, 0.521], ["Mg", 0.4226, 0.3623, 0.7148], ["O", 0.5587, 0.5039, 0.4592], ["Mg", 0.686, 0.4212, 0.9], ["Mg", 0.7495, 0.0526, 0.7831], ["O", 0.6036, 0.9392, 0.7703], ["O", 0.9857, 0.7853, 0.9562], ["Mg", 0.817, 0.5326, 0.8002], ["N", 0.2621, 0.4766, 0.95], ["Mg", 0.8635, 0.3323, 0.4986], ["Mg", 0.3315, 0.786, 0.8104], ["N", 0.8035, 0.4909, 0.5311], ["O", 0.4045, 0.3702, 0.8091], ["Mg", 0.6222, 0.6503, 0.8493], ["Mg", 0.5411, 0.8081, 0.5543], ["O", 0.9399, 0.1721, 0.8993], ["Mg", 0.7411, 0.1982, 0.8466], ["O", 0.7251, 0.9218, 0.6522], ["O", 0.1533, 0.0454, 0.8594], ["Mg", 0.3844, 0.6368, 0.8698], ["O", 0.9582, 0.8937, 0.8775], ["Mg", 0.2873, 0.744, 0.6082], ["Mg", 0.5574, 0.9131, 0.6297], ["N", 0.7928, 0.9907, 0.9496], ["Mg", 0.9302, 0.0654, 0.7253], ["Mg", 0.4429, 0.8469, 0.9094], ["Mg", 0.9055, 0.9027, 0.6466], ["Mg", 0.778, 0.859, 0.5102], ["Mg", 0.6645, 0.1207, 0.5066], ["Mg", 0.2236, 0.4939, 0.5653], ["O", 0.1015, 0.2374, 0.9646], ["O", 0.5762, 0.7408, 0.6129], ["N", 0.6537, 0.9624, 0.5448], ["O", 0.4627, 0.3113, 0.9664], ["O", 0.4542, 0.0276, 0.4637], ["Mg", 0.0215, 0.5411, 0.6268], ["O", 0.1495, 0.6229, 0.4372], ["O", 0.0565, 0.4566, 0.7915], ["O", 0.1155, 0.4783, 0.6739], ["Mg", 0.128, 0.19, 0.4769], ["N", 0.3498, 0.8743, 0.9797], ["Mg", 0.2129, 0.1651, 0.7228], ["O", 0.8885, 0.7016, 0.7975], ["Mg", 0.9715, 0.9679, 0.9371], ["O", 0.7381, 0.0007, 0.843], ["O", 0.1701, 0.1892, 0.6646], ["N", 0.3556, 0.8312, 0.5524], ["O", 0.321, 0.1862, 0.9123], ["N", 0.4163, 0.1794, 0.7274], ["Mg", 0.7928, 0.1791, 0.9361], ["O", 0.0726, 0.6817, 0.7355], ["O", 0.6374, 0.2174, 0.7969], ["Mg", 0.0521, 0.9821, 0.5145], ["Mg", 0.9477, 0.3346, 0.8602], ["Mg", 0.0797, 0.7513, 0.674], ["O", 0.4036, 0.374, 0.6564], ["O", 0.1571, 0.8321, 0.807], ["Mg", 0.0354, 0.4988, 0.7312], ["Mg", 0.4587, 0.4493, 0.5084], ["N", 0.4663, 0.938, 0.6834], ["O", 0.0728, 0.5999, 0.5685], ["N", 0.6138, 0.56, 0.7919], ["Mg", 0.5754, 0.7524, 0.7736], ["N", 0.8031, 0.2059, 0.5401], ["Mg", 0.2836, 0.2723, 0.6277], ["Mg", 0.3562, 0.688, 0.5136], ["O", 0.6644, 0.2444, 0.8988], ["Mg", 0.9197, 0.7279, 0.9016], ["Mg", 0.8151, 0.3431, 0.7189], ["O", 0.9294, 0.8844, 0.5415], ["Mg", 0.581, 0.3517, 0.6473], ["O", 0.5086, 0.006, 0.8918]]}, "definitions": "The barrier for holes is the channel's valence edge less the insulator's, and that for electrons is the insulator's conduction edge less the channel's. By our own rule, the glass's valence edge passes over one filled level for every 20 anions, which in oxides usually puts it 0.2 to 0.7 eV under the highest, and with nitrogen can put it further. Its conduction edge passes over up to as many empty levels that are spread over fewer than ten atoms.", "notes_on_the_results": {"why_null": "Most of this design's stacks have no gap, so charge can cross their interfaces and pin the line-up. The mean barriers are left null, as are those of each stack with no gap."}, "run_times": ["r²SCAN and HSE06 on the channel's crystal in our DFT code (8 atoms): 26 s on 16 vCPUs (Intel Xeon).", "melt, quench and vibrations of the glass with PET-MAD, 6 runs (140 atoms): 3,152 to 3,461 s each on 4 vCPUs (AMD EPYC).", "r²SCAN relaxation of the glass in our DFT code, 6 runs (140 atoms): 93 to 361 s each on 16 vCPUs (AMD EPYC).", "levels of the glass in our DFT code, once with HSE06 and twice with dielectric-dependent PBE0, 6 runs (140 atoms): 344 to 725 s each on 16 vCPUs (AMD EPYC, Intel Xeon).", "melt and quench of the insulator on the channel with PET-MAD, 10 runs (257 atoms): 597 to 1,260 s each on 16 vCPUs (AMD EPYC, Intel Xeon).", "r²SCAN relaxation of the stack in our DFT code, 10 runs (257 atoms): 114 to 288 s each on 16 vCPUs (AMD EPYC, Intel Xeon)."]}